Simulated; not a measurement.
{"formula": "HfPtSn", "space_group": "F-43m", "property": "relaxed structure and ground state", "method": {"name": "OFR2", "program": "VASP 6.6.1", "in_general": "The crystal is relaxed with density functional theory in VASP, a plane-wave PAW code, using OFR2, a meta-GGA functional that takes the density's Laplacian in place of the orbitals' kinetic energy, with spin. DFT starts from a learned potential's guess (PET-MAD or PET-OMat) where that lies near the starting structure, and from the starting structure too where the guess goes far. A few collinear magnetic orders are tried wherever a moment survives, and the relaxation keeps the starting symmetry unless such an order lowers it. All this is at 0 K, for perfectly ordered crystals, without zero-point energy, spin–orbit coupling, a Hubbard U or long-range dispersion forces. VASP gives the energies, forces and stresses, and our own optimiser moves the atoms and the cell, with the stress corrected for the finite cutoff. In our tests 14 of 17 magnets with up to four atoms gave a result, for 4 to 38 core-hours each, and most larger ones hadn't after three hours on 16 CPUs. Its stress missed its energy's slope by enough to move the volumes of elemental H, Mn and Fe by 4 to 5%, and its forces on Zr were noisy by up to 0.08 eV/Å. Two elements that it doesn't take here converged in it to energies that seem too low by over 0.1 eV per atom, and a compound could do the same.", "caveats": ["In our tests this functional took one or more elements, which it isn't run on, to energies that seem too low by over 0.1 eV per atom. A compound could do the same."]}, "structure": {"cell": {"a": 6.311}, "sites": [["Hf", "4a", 0, 0, 0], ["Pt", "4c", 0.25, 0.25, 0.25], ["Sn", "4b", 0.5, 0.5, 0.5]], "relaxed_in": "OFR2", "starting_structure": "a calculated one from the Open Quantum Materials Database", "before_relaxation": {"space_group": "F-43m", "cell": {"a": 6.37}, "sites": [["Hf", "4a", 0, 0, 0], ["Pt", "4c", 0.25, 0.25, 0.25], ["Sn", "4b", 0.5, 0.5, 0.5]]}}, "values": {"volume_Å3_per_atom": 20.95, "density_g_per_cm3": 13.01, "formation_energy_eV_per_atom": -1.037, "band_gap_eV": 0.97, "least_direct_gap_eV": 2.0, "magnetic_order": "none"}, "notes_on_the_results": {"notes": ["Relaxed HfPtSn: space group F-43m, 3 atoms in the primitive cell, 20.95 Å³ per atom, 13.01 g/cm³", "Neighbours: Hf has 4 Pt at 2.73 Å and 6 Sn at 3.16 Å. Pt has 4 Hf at 2.73 Å and 4 Sn at 2.73 Å. Sn has 4 Pt at 2.73 Å and 6 Hf at 3.16 Å.", "Formation energy: −1.037 eV per atom, from hcp Hf (space group P6_3/mmc), fcc Pt (space group Fm-3m) and grey Sn (space group Fd-3m).", "Magnetism: no moments survive from a start with parallel spins.", "Band gap (OFR2): 0.97 eV, indirect, from Γ to X. The least direct gap is 2.00 eV, at X."]}, "run_times": {"this_calculation": ["The learned potential PET-MAD, first guess at the structure, which DFT may not use (3 atoms): 14 s on 4 vCPUs (AMD EPYC).", "VASP, OFR2 single point, 2 runs (3 atoms): 49 s (4×4×4 k-mesh, spin-polarised, light settings) and 3.2 min (7×7×7 k-mesh) on 4 vCPUs (Intel Xeon).", "The learned potential PET-OMat, finite-difference Hessian to precondition DFT's relaxation (3 atoms): 10 s on 4 vCPUs (AMD EPYC).", "VASP, OFR2 relaxation (3 atoms, 5×5×5 k-mesh, 3 steps): 1.9 min on 4 vCPUs (Intel Xeon).", "VASP, OFR2 single point with band energies (3 atoms, 5×5×5 k-mesh, bands at 66 k-points): 98 s on 4 vCPUs (Intel Xeon).", "Together these used 32 vCPU-minutes."]}}